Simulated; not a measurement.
{"formula": "CrAsO4", "space_group": "Cmmm", "property": "relaxed structure and formation energy", "method": {"name": "r²SCAN+U (U = 1 eV on Cr)", "program": "dft", "known_error": "On oxides and halides with a U in our tests, it missed measured formation enthalpies by 0.03 eV per atom and volumes by 1% on average. Its competing phases and elements may have used any of our builds. Put on one zero, their energies agreed within 0.13 meV per atom in nine of ten, but about one magnetic run in fifty ended in another state."}, "notes": ["A learned potential took the relaxation's first steps, and DFT finished it. No distortion of lower symmetry was looked for, except any that an order of spins or orbitals brings, so the crystal may be unstable against one.", "The hull is built from a list of measured and predicted phases of these elements, in the same method. Most of those were relaxed by a learned potential and then loosely by DFT, which in a few left the potential's cell as it was.", "The energies of the metals with a U, and of O₂, F₂ and Cl₂, each have a shift that is fitted to measured formation enthalpies.", "A label such as O1 counts that element's sites, in the structure's order.", "The formation energy is relative to Cr's fitted energy, black As (not its usual form) and O₂'s fitted energy.", "Its gap is called direct or indirect in the zone of the magnetic cell, which is twice as large as the crystal's primitive cell and folds its bands.", "In our tests on oxides, the gap in r²SCAN with a U missed measured ones by 0.5 eV on average, and was about as often too wide as too narrow.", "r²SCAN+U can choose the wrong magnetic order, or give one to a crystal that really has none."], "structure": {"cell": {"a": 6.166, "b": 6.41, "c": 2.89}, "sites": [["Cr", "2a", 0, 0, 0], ["As", "2c", 0.5, 0, 0.5], ["O", "4h", 0.21, 0, 0.5], ["O", "4i", 0, 0.3134, 0]], "relaxed_in": "r²SCAN+U (U = 1 eV on Cr)", "before_relaxation": {"source": "a calculated one from the Alexandria database", "space_group": "Cmmm", "cell": {"a": 6.242, "b": 6.524, "c": 2.956}, "sites": [["Cr", "2a", 0, 0, 0], ["As", "2c", 0.5, 0, 0.5], ["O", "4h", 0.2088, 0, 0.5], ["O", "4i", 0, 0.3141, 0]]}}, "values": {"formation_energy_eV_per_atom": -1.814, "energy_above_hull_meV_per_atom": 22, "band_gap_eV": 1.69, "gap_is_direct": false, "least_direct_gap_eV": 1.89, "density_g_per_cm3": 5.55, "volume_Å3_per_atom": 9.52, "magnetic_order": "antiferromagnetic", "kind_of_order_is_decided_in_this_method": true, "net_moment_μB_per_formula_unit": 0.0, "dimensions_of_bonding": 3, "is_polar": false, "nearest_neighbours_Å": {"As–O": 1.79, "Cr–O": 1.94}, "neighbours": {"Cr": "6 O (4 at 1.94 and 2 at 2.01 Å) [CrO₆ octahedron, angles 84 to 96°]", "As": "6 O (2 at 1.79 and 4 at 1.88 Å) [AsO₆ octahedron, angles 79 to 101°]", "O1": "1 As at 1.79 Å and 2 Cr at 1.94 Å", "O2": "2 As at 1.88 Å and 1 Cr at 2.01 Å"}, "shortest_distances_of_other_pairs_Å": {"Cr–Cr": 2.89}, "lowest_mixture_of_other_formulas": [{"formula": "Cr2AsO6", "space_group": "P2_1", "share_of_atoms": 0.75, "formation_energy_eV_per_atom": -1.924, "structure_is_from": "our own calculations"}, {"formula": "AsO2", "space_group": "Pnma", "share_of_atoms": 0.25, "formation_energy_eV_per_atom": -1.337, "structure_is_from": "the Materials Project"}], "energy_above_that_mixture_meV_per_atom": -37}, "measured": ["Measured on CrAsO4 (phase not stated): formation enthalpy -1062.1 kJ/mol (298.15 K).", "Measured on CrAsO4 (phase not stated): formation enthalpy -1062.1 kJ/mol, or -1.8347 eV/atom (298.15 K)."], "notes_on_the_results": {"notes": ["Through its 6 O, Cr shares edges with 2 Cr, and corners with 8 As. Through its 6 O, As shares edges with 2 As, and corners with 8 Cr.", "The crystal lies 22 meV per atom above another structure of this formula, one from our own calculations in space group Pbcn. That structure has a formation energy of −1.836 eV per atom and 9.6 Å³ per atom, and is listed with 24 atoms in its primitive cell. On its own mesh of k-points, that structure's gap is 2.9 eV in r²SCAN+U (a full calculation may find another magnetic order, and a gap that differs by about 1 eV).", "Another structure of this formula, one from the Materials Project in space group Imma, lies 5 meV per atom below the crystal, which counts as a tie, and its volume is about 34% larger.", "The relaxed crystal is itself among the listed phases, one built by analogy with a form of CrSbO₄.", "Occupations of the d shells' natural orbitals, out of 1 for each spin, with U = 1 eV on Cr: Cr, majority 0.98 × 2, 0.96, 0.31, 0.28 and minority 0.25, 0.22, 0.10 × 2, 0.08."]}, "run_times": {"relaxation_and_ground_state": ["The learned potential PET-OMat, first guess at the structure, which DFT may not use (6 atoms): 9 s on 4 vCPUs (AMD EPYC).", "r²SCAN+U single point, 17 runs: from 6 s (6 atoms, 300 k-points, light settings) to 18 s (12 atoms, 360 k-points, spin-polarised) on 4 vCPUs (AMD EPYC), summing to 3.0 min.", "r²SCAN+U single point, 4 runs (24 atoms, spin-polarised, light settings): from 7 s (90 k-points) to 12 s (96 k-points) on 16 vCPUs (AMD EPYC), summing to 40 s.", "r²SCAN+U search for the lowest filling of the orbitals (6 atoms, 54 k-points, spin-polarised, light settings): 4 s on 4 vCPUs (AMD EPYC).", "r²SCAN+U relaxation (6 atoms, 300 k-points, spin-polarised, 6 steps): 19 s on 4 vCPUs (AMD EPYC).", "r²SCAN+U relaxation (12 atoms, 96 k-points, spin-polarised, 6 steps): 9 s on 16 vCPUs (AMD EPYC).", "r²SCAN+U single point with band energies, 3 runs (12 atoms, 360 k-points, spin-polarised): from 6 s (bands at 7 k-points) to 10 s (bands at 109 k-points) on 16 vCPUs (AMD EPYC), summing to 23 s.", "Together these used 33 vCPU-minutes."]}}